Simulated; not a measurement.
{"formula": "Mg14NbSb", "space_group": "Amm2", "property": "magnetic ground state among collinear orders", "method": {"name": "r²SCAN", "program": "dft", "known_error": "On metals with no moment on V to Ni or in an f shell in our tests, it told rightly whether a magnet has a net moment or is an antiferromagnet in 4 of 7, gave moments to 7 of 18 that have no magnetic order, and made weak magnets' moments several times too large. Its competing phases and elements may have used any of our builds. Put on one zero, their energies agreed within 0.13 meV per atom in nine of ten, but about one magnetic run in fifty ended in another state."}, "notes": ["The moments are spins alone, and a site's is that within a sphere whose radius is about 0.4 of its atom's shortest bond.", "The values with spin–orbit coupling rest on a further run, with no atom moved and the spins started along c. All the others leave it out.", "r²SCAN can give a metal moments that are too large, or that the real one lacks, and can choose the wrong order."], "caution": "Some of these results are doubtful; see the notes after them.", "values": {"magnetic_order": "antiferromagnetic", "kind_of_order_is_decided_in_this_method": true, "net_moment_μB_per_formula_unit": 0.0, "site_moments_μB": {"Nb": [1.58, -1.58]}, "with_spin_orbit": {"sizes_of_spin_moments_μB": {"Nb": 1.57}}, "without_it_on_the_same_k_points": {"sizes_of_spin_moments_μB": {"Nb": 1.58}}, "list_of_orders": [{"order": "the ground state's order (spins opposed in none of the Nb–Nb pairs at 6.22 Å, all at 6.31 Å and all at 10.28 Å)", "energy_meV_per_magnetic_atom": -50}, {"order": "spins opposed in none of the Nb–Nb pairs at 6.22 Å, all at 6.31 Å and none at 10.28 Å", "energy_meV_per_magnetic_atom": -39}, {"order": "spins opposed in all of the Nb–Nb pairs at 6.22 Å, half at 6.31 Å and none at 10.28 Å", "energy_meV_per_magnetic_atom": -13.2}, {"order": "spins opposed in all of the Nb–Nb pairs at 6.22 Å, half at 6.31 Å and all at 10.28 Å", "energy_meV_per_magnetic_atom": -8.8}, {"order": "parallel spins", "energy_meV_per_magnetic_atom": 0}]}, "structure": {"cell": {"a": 10.281, "b": 6.239, "c": 10.948}, "sites": [["Mg", "2a", 0, 0, -0.0003], ["Mg", "2a", 0, 0, 0.5], ["Mg", "4c", 0.2483, 0, 0.667], ["Mg", "4c", 0.2528, 0, 0.1621], ["Mg", "4d", 0, 0.2495, 0.2505], ["Mg", "4e", 0.5, 0.2478, 0.2486], ["Mg", "8f", 0.2535, 0.2456, 0.9158], ["Nb", "2b", 0.5, 0, 0.9984], ["Sb", "2b", 0.5, 0, 0.5024]], "relaxed_in": "r²SCAN", "starting_structure": "a calculated one from the Alexandria database"}, "ground_state": {"method": "r²SCAN", "program": "dft", "energy_above_hull_meV_per_atom": 113}, "notes_on_the_results": {"notes": ["By their coarse meshes of k-points, the list's energies can be several meV off.", "Another structure of this formula, one from the Materials Project in space group P-6m2, lies 7 meV per atom below the crystal.", "Spins are parallel out to 6.24 Å, and opposed in all of the Nb–Nb pairs at 6.30 Å. The spins form alternating (102) layers, 4.8 Å apart. With its spins parallel, the net moment is 2.19 μB per formula unit, which counts the spin outside the spheres too.", "This is the lowest state found from seven collinear starts. The list's distances and energies, per Nb, are from rougher runs with fewer k-points, on the structure relaxed from parallel spins. With the two compared states relaxed and with the full k-points, this state lies 42 meV per Nb below parallel spins. The list leaves out further states, from +24 up."]}}